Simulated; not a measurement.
{"formula": "Hf2FeIr", "space_group": "P4/mmm", "property": "magnetic moments under pressure", "method": {"name": "r²SCAN, from cells of slightly less and more volume with the shape and atoms relaxed, at 0 K", "program": "dft", "known_error": "In our tests of r²SCAN on three strongly magnetic metals, the net moment's fall with pressure was within 12% of the measured one in two of them, but three times too small in YFe₂, and in 29 crystals whose d ln m/d ln V was 1 or more, another meta-GGA found no magnetic order in half, and typically differed by a factor of two in the rest."}, "notes": ["The values leave out spin–orbit coupling.", "The remaining notes are on the crystal's structure and ground state.", "r²SCAN puts the magnetic metals Cr, Fe and Co too low in energy beside many of their compounds, so one that has been made can seem unstable, most of all where that element is among its competing phases.", "r²SCAN can give a metal moments that are too large, or that the real one lacks, and can choose the wrong order."], "caution": "The crystal's structure or ground state is in some doubt; see the notes after the results.", "values": {"log_moment_slope_with_log_volume": 2.46, "hydrostatic_bulk_modulus_GPa": 184}, "structure": {"cell": {"a": 3.201, "c": 6.466}, "sites": [["Hf", "2g", 0, 0, 0.2392], ["Fe", "1c", 0.5, 0.5, 0], ["Ir", "1d", 0.5, 0.5, 0.5]], "relaxed_in": "r²SCAN", "starting_structure": "a calculated one from the Open Quantum Materials Database"}, "ground_state": {"method": "r²SCAN", "program": "dft", "energy_above_hull_meV_per_atom": 54, "magnetic_order": "ferromagnetic"}, "notes_on_the_results": {"notes": ["With 2% less and more volume (steps of 0.02 in ln V), and the shape and atoms relaxed, in the same magnetic order, the pressure changes by +3.84 and −3.52 GPa, which is a bulk modulus of 184 GPa. Each 1% of volume changes a by 0.34% and c by 0.31%.", "The integral of the spin density's size, which is 0.67 μB per atom, changes by −4.83% when squeezed and by +4.99% when stretched, so d ln m/d ln V is 2.46. The net moment changes by −0.011 and +0.012 μB per formula unit.", "The remaining notes are on the crystal's structure and ground state.", "Another structure of this formula, one from the Materials Project in space group Fm-3m, lies 38 meV per atom below the crystal."]}, "run_times": {"this_property": ["r²SCAN relaxation in a fixed cell, 7 runs (4 atoms, 3,150 k-points, spin-polarised): from 23 s (1 step) to 40 s (2 steps) on 16 vCPUs, summing to 3.4 min."]}}